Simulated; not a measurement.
{"formula": "KIrZnH6", "space_group": "P312", "property": "lattice thermal conductivity", "of": {"temperature_K": 300}, "method": {"name": "harmonic phonons by finite displacements in r²SCAN", "program": "Our DFT code for the forces and phonopy 4.13 for the interpolation, with our own scripts for the force constants and sums", "known_error": "In our tests of r²SCAN, 11 of 136 crystals with a measured structure had an imaginary mode, and in 7 crystals whose lowest mode was at 20i to 73i cm⁻¹, VASP's lay within 9 cm⁻¹ of it."}, "notes": ["Wavevectors q are in the reciprocal axes of the conventional cell.", "The values leave out spin–orbit coupling.", "The remaining notes are on the crystal's structure and ground state.", "The gap in r²SCAN is typically 20 to 30% too narrow, by our tests.", "With spin–orbit coupling a gap in r²SCAN is usually too narrow, so it needn't be nearer the real one than the gap without."], "values": {"conductivity_W_per_m_K": null}, "structure": {"cell": {"a": 4.606, "c": 5.842}, "sites": [["K", "1a", 0, 0, 0], ["Ir", "1d", "1/3", "2/3", 0.5], ["Zn", "1f", "2/3", "1/3", 0.5], ["H", "6l", 0.0491, 0.3747, 0.3291]], "relaxed_in": "r²SCAN", "starting_structure": "a calculated one from the Alexandria database"}, "ground_state": {"method": "r²SCAN", "program": "our DFT code", "energy_above_hull_meV_per_atom": 0, "magnetic_order": "none"}, "notes_on_the_results": {"notes": ["No conductivity was calculated, since the Boltzmann equation needs every phonon to be real.", "There are imaginary modes at 4 of the 8 wavevectors that were calculated. The lowest calculated mode is 47i cm⁻¹ at q = (1/3, 1/3, 1/3). It has 69% of its kinetic energy on Ir and 24% on H. H moves furthest. So the crystal would distort at 0 K, unless zero-point motion prevents it. Heat can make such a structure stable, which harmonic phonons can't show."]}, "run_times": {"this_property": ["Our DFT code, r²SCAN single point, 13 runs (9 atoms, 192 k-points): 15 to 24 s each on 4 vCPUs (Intel Xeon), summing to 4.9 min.", "Our DFT code, r²SCAN single point, 77 runs: from 4 s (18 atoms, 96 k-points) to 44 s (54 atoms, 32 k-points) on 16 vCPUs, summing to 19 min.", "Our DFT code, r²SCAN DFPT permittivity and Born charges with their ground state (9 atoms, 81 k-points, further k-points of its own for the field's response): 20 s on 4 vCPUs (Intel Xeon).", "phonopy, phonon spectrum and thermal properties from given force constants (9 atoms): 4 s on 4 vCPUs (Intel Xeon).", "phonopy, phonon density of states from given force constants (9 atoms): 3 s on 4 vCPUs (Intel Xeon).", "Together these used 5.3 vCPU-hours."]}}